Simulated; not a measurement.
{"formula": "SrInAs", "space_group": "Pnma", "property": "band gap", "method": {"name": "HSE06, without phonons or spin–orbit coupling, but for the values that name the coupling", "program": "dft", "known_error": "In our tests HSE06 closed several narrow gaps, of up to 0.3 eV, and an optical one of 0.75 eV. A zero can also be false where the real crystal has a lower symmetry."}, "notes": ["The change that spin–orbit coupling makes to the gap is from HSE06 made self-consistent with it."], "structure": {"cell": {"a": 7.636, "b": 4.829, "c": 9.417}, "sites": [["Sr", "4c", 0.134, 0.25, 0.1635], ["In", "4c", 0.4894, 0.25, 0.9233], ["As", "4c", 0.1481, 0.25, 0.8291]], "relaxed_in": "r²SCAN+rVV10", "starting_structure": "a calculated one from the Alexandria database"}, "values": {"band_gap_eV": 0.0, "band_gap_with_spin_orbit_eV": 0.0}, "ground_state": {"method": "r²SCAN+rVV10", "program": "dft", "energy_above_hull_meV_per_atom": 13, "band_gap_eV": 0.0, "magnetic_order": "none"}, "notes_on_the_results": {"notes": ["The valence and conduction bands overlap, by at least 0.25 eV.", "With the coupling, the valence and conduction bands overlap, by at least 0.24 eV."]}, "run_times": {"this_property": ["HSE06 single point with band energies (12 atoms, 54 k-points, bands at 10 k-points): 4.2 min on 16 vCPUs (AMD EPYC).", "r²SCAN+SOC single point with band energies (12 atoms, 90 k-points, with a search for the band edges over many further k-points): 1.9 min on 16 vCPUs (AMD EPYC).", "HSE06+SOC single point with band energies (12 atoms, 54 k-points, bands at 3 k-points): 85 min on 16 vCPUs (AMD EPYC).", "r²SCAN single point, 2 runs (12 atoms): 11 s (45 k-points) and 29 s (240 k-points) on 4 vCPUs (AMD EPYC).", "r²SCAN single point with band energies, 2 runs (12 atoms, 144 k-points): 21 s (bands at 137 k-points) and 38 s (bands at 398 k-points) on 16 vCPUs (AMD EPYC).", "r²SCAN single point with band energies, 2 runs (12 atoms, 144 k-points): 23 s (bands at 21 k-points) and 28 s (bands at 15 k-points) on 4 vCPUs (AMD EPYC).", "Together these used 25 vCPU-hours."]}}